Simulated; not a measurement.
{"formula": "ErBi2O4Cl", "space_group": "P4/mmm", "property": "point defect", "of": {"defect": "Sn on Bi's site"}, "method": {"name": "r²SCAN supercell at one k-point, searched from several starting structures in PBEsol, relaxed in VASP, given its energies by single points in our DFT code, corrected for its size, and set against HSE06's band edges", "program": "VASP 6.6.1 for the supercells' structures, with our DFT code for their energies, our DFT code for the band edges and the permittivity, and pydefect 0.10.1 for the correction", "known_error": "Twenty donors' levels were 0.15 eV from measured ones on average, but the seven deeper than 0.1 eV were 0.4 off and the worst 1.4; formation energies were 0.5 eV off for Schottky and Frenkel pairs, nearly all in halides, and a like calculation of neutral oxygen vacancies was 0.8 eV off. All those tests but the oxygen vacancies' had VASP's energies for the supercells, and not our DFT code's. The cells weren't relaxed again in our DFT code, which would usually change the energies only slightly. A capture's relaxation and emission peak are more sensitive to that."}, "notes": ["Charges from +1 to −1 were calculated, in a supercell of 64 atoms whose images lie 10.9 Å apart. There, at one mean-value k-point, away from Γ, VASP relaxed eight defect structures with PBEsol, and then, with r²SCAN, the best at each charge that the defect held. A relaxation stops, often at its first step in the second functional, once it is predicted to gain under 4 meV more in the first or 8 meV in the second, and that gain is counted. One that runs out of steps may have up to 50 meV left. The size correction (after Kumagai and Oba) uses a static permittivity of 17 to 27 by axis.", "Only the nearest neighbours are listed, so longer bonds may be left out. In such a compound of Bi, HSE06's gap may be too wide as well as too narrow, and the levels' depths err with it. The edges' error also passes into the formation energies of charged states, and of those with a shallow or localised carrier.", "The remaining notes are on the crystal's structure and ground state.", "Er is calculated as trivalent, with its 4f electrons held in the core, so their moment and levels are left out. Its PAW file is pslibrary's, regenerated with an added f projector that was set by agreement with VASP.", "The gap in r²SCAN is typically 20 to 30% too narrow, by our tests.", "With spin–orbit coupling a gap in r²SCAN is usually too narrow, so it needn't be nearer the real one than the gap without.", "The ground state's values with spin–orbit coupling are our DFT code's without it, plus the changes that VASP finds in r²SCAN, since our DFT code can't add it with our PAW files that hold 4f electrons in the core."], "caution": "The crystal's structure or ground state is in some doubt; see the notes after the results.", "structure": {"cell": {"a": 3.84, "c": 8.956}, "sites": [["Er", "1a", 0, 0, 0], ["Bi", "2h", 0.5, 0.5, 0.2761], ["O", "4i", 0, 0.5, 0.1513], ["Cl", "1b", 0, 0, 0.5]], "relaxed_in": "r²SCAN", "starting_structure": "a measured one from the Crystallography Open Database"}, "values": {"host_band_gap_eV": 2.45, "stable_charges": [1, 0, -1], "transition_levels": [{"charges": "+1/0", "above_valence_band_eV": 1.28, "below_conduction_band_eV": 1.16}, {"charges": "0/-1", "above_valence_band_eV": 1.73, "below_conduction_band_eV": 0.72}], "formation_energy_with_fermi_level_at_valence_band_top_eV": {"+1": -0.09, "0": 1.2, "-1": 2.92}, "formation_energy_with_fermi_level_in_mid_gap_eV": 1.13, "growth_for_these_energies": {"favours_the_defect": "most", "chemical_potentials_from_elements_at_0_K_eV": {"Sn": -0.69, "Bi": 0.0}, "in_equilibrium_with": ["elemental Bi", "solid BiOCl from the Materials Project", "solid ErOCl (structure by analogy)", "solid Er₂Sn₂O₇ from the Materials Project"]}, "unpaired_electrons": {"+1": 0, "0": 1, "-1": 0}, "capture_of_a_carrier": {"charge_before": -1, "captures": "hole", "zero_phonon_line_eV": 1.73, "relaxation_energy_eV": 0.87, "mean_phonon_energy_meV": 41, "huang_rhys_factor": 21.1, "classical_barrier_to_nonradiative_capture_eV": 0.21, "emission_peak_if_radiative_eV": 0.86, "emission_width_at_300_K_eV": 0.55}}, "ground_state": {"method": "r²SCAN", "program": "our DFT code", "energy_above_hull_meV_per_atom": 0, "magnetic_order_without_4f_moments": "none"}, "notes_on_the_results": {"notes": ["Aligned by the mean electrostatic potential, HSE06's valence-band top lies 0.45 eV below r²SCAN's, and its conduction-band bottom 0.14 eV above r²SCAN's, whose gap is 1.86 eV with the supercell's settings. These values leave out spin–orbit coupling, which narrows the ground state's gap by 0.16 eV. The 4f electrons of Er are held in the core, so any band edge, level or trapping that they would bring is left out. Unless it is said below, a deep level stays put while those edges move, so its depth changes by that edge's shift.", "The formation energies and levels are from single points in our DFT code with r²SCAN, at the same k-point, on the structures that VASP relaxed: the perfect cell's and the defect's at charges of +1, 0 and −1. The elements' energies are our DFT code's too, as the chemical potentials are. The structures, the spins, the orbitals that decide which states count and the relaxation that follows a capture are VASP's. So are r²SCAN's own gap and band edges above. Our DFT code holds the 4f electrons of Er in the core too, with an f projector that was set by agreement with VASP.", "At a charge of −1, it has 4 O at 2.24 Å, where Bi had 4 O at 2.22 Å. At a charge of 0, with one unpaired electron and 46% of the atoms' spin on one Sn, it has 4 O at 2.11 Å, where Bi had 4 O at 2.22 Å. At a charge of +1, it has 4 O at 2.02 Å, where Bi had 4 O at 2.22 Å, and lies 0.4 Å off the site.", "At a charge of −1 the defect can capture a hole from the valence-band top, which frees 1.73 eV. The atoms then move, by 2.9 amu^½ Å in mass-weighted distance, and give 0.87 eV to phonons, so the emission peaks at 0.86 eV. Of that relaxation, 0.29 eV is the correction for the cell's size, mostly for the ions' polarisation beyond it. The motion and its forces are only those within the cell. By the forces that set off that motion, the phonons' mean energy is 41 meV, and so the Huang–Rhys factor is 21. That makes the band 0.45 eV wide at half its height in the cold, and 0.55 eV at 300 K. The two states' parabolas cross 0.21 eV up, which is the classical barrier to capture without light. Any error in HSE06's gap passes into these energies. Stiff modes rule the phonons' mean energy, so the Huang–Rhys factor is a lower bound. In our tests in GaN, this method's emission peaks were 0.15 to 0.9 eV too low.", "Cl₂ and O₂ are taken as no richer than at 1000 K and 1 bar, and all else is at 0 K. With the Fermi level less than 0.09 eV above the valence-band top its energy is below zero, so it would form until it had pushed the Fermi level back.", "The remaining notes are on the crystal's structure and ground state.", "The ground state's band edges weren't searched for again with spin–orbit coupling, so its gap with that may be too wide."]}, "run_times": {"this_property": ["Our DFT code, r²SCAN single point, 2 runs (8 atoms): 7 s (72 k-points) and 8 s (294 k-points) on 4 vCPUs (AMD EPYC).", "Our DFT code, HSE06 single point with band energies (8 atoms, 72 k-points, bands at 2 k-points): 31 s on 16 vCPUs (AMD EPYC).", "Our DFT code, r²SCAN single point with band energies (8 atoms, 128 k-points, bands at 4 k-points): 10 s on 4 vCPUs (AMD EPYC).", "Our DFT code, r²SCAN DFPT Γ-point phonons, permittivity and Born charges with their ground state (8 atoms, 100 k-points, 400-point k-mesh for the field's response in a reduced basis, 1,176-point k-mesh for the sum of the electric susceptibility): 99 s on 16 vCPUs (AMD EPYC).", "pydefect, finite-size charge corrections, 8 runs: 2 to 3 s each on 4 vCPUs (AMD EPYC), summing to 22 s.", "Our DFT code, r²SCAN single point, 4 runs (64 atoms, 1 k-point): from 28 s (charged cell) to 48 s (spin-polarised) on 16 vCPUs (Intel Xeon), summing to 2.3 min.", "Its runs, timed or not, include those on the perfect crystal, and any on an element, but not those behind its hull of competing phases."]}}